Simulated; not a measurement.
{"molecule": "ZnEt(NCO)", "what": "The cross section and rate for the ionisation of ethyl(isocyanato)zinc by electrons, with its polarisability, in the gas", "formula": "C3H5NOZn", "ligands": {"Et": "ethyl", "NCO": "isocyanato"}, "about": "Each species is calculated as one molecule in vacuum, in its lowest form found. Molecules are chosen to fill series, and some have never been made.", "series": ["The ions of Zn(NCO)X, in the gas", "The ions of ZnEtX, in the gas", "The ions of ZnEt₂₋ₙ(NCO)ₙ, in the gas"], "method": {"structure": "The lowest form found of the neutral, a singlet, from starts that the learned potential OrbMol-v2 proposed. It was relaxed in ωB97X-D3(BJ), in PySCF.", "cross_section": "The binary-encounter-Bethe (BEB) model of Kim and Rudd (Phys. Rev. A 50, 3954), a formula with no fitted constant, on the binding and kinetic energies of Hartree–Fock orbitals from PySCF 2.15.1. Those are in def2-TZVP. The level with the largest share (99%) of the orbital that ωB97X-D3(BJ)'s ion lacks is moved to ωB97M-V's vertical ionisation energy, as is any that lies above that, and the others keep Hartree–Fock's energies, which are often too deep. The rates depend strongly on those levels, so they're rougher than the peak. It's the total over all the ions that a collision gives, but leaves out excitation followed by autoionisation. Orbitals of like energies are listed together. Atoms beyond Ne have that basis uncontracted, and SBKJC core potentials, after Huo and Kim (Chem. Phys. Lett. 319, 576). Ionisation from those cores is left out.", "on_G₀W₀'s_levels": "The same sum, on ωB97X-D3(BJ)'s orbitals in that basis, with their binding energies from PySCF's G₀W₀ (density-fitted, by analytic continuation), and with no level moved. Each estimates a band of the photoelectron spectrum, without spin–orbit coupling, though beyond about 20 eV a real band often breaks up into satellites. Levels that DFT puts deeper than 40 eV only keep DFT's energies, and are marked so. A level's make-up is Löwdin's, in the free atoms' orbitals.", "dipole_and_polarisability": "ωB97M-V without its VV10 term, in PySCF, with all electrons in x2c-TZVPPall and diffuse functions. The polarisability is the electronic part alone, from the dipole in small static fields."}, "checks_against_measurements": ["On 13 measured peak cross sections of main-group molecules (etchants, CO2 and halides of Si, Ga, Ge and Sn), BEB on Hartree–Fock's levels is off by a mean of 1.54 Å² (20.6%), and it misses the limits that were set beforehand (20% in values, 50% in their differences, and 85% of those with the right sign). Its mean signed error is -9.8%, and its largest is 3.71 Å². Its differences between related molecules are 38% off, and 10 of the 11 that are clearly not zero have the right sign. On those 13, BEB on G₀W₀'s levels is off by 22.7%, and misses the limits too. On 7 more (alcohols, oxides of nitrogen and C2H2), which are too few to judge, the two are off by 12.5% and 20.6%, or 16.1% and 19.5% with a rough value for SiMe4.", "The rates, and the cross sections away from the peak, aren't checked.", "On 240 measured photoelectron bands up to 20 eV, of 50 small closed-shell molecules with no metal (matched in order), G₀W₀ is off by a mean of 0.24 eV (1.6%) and at most 1.0 eV, which passes the limit of 3% that was set beforehand. On 58 measured first bands of closed shells, many with heavy atoms, G₀W₀ is off by a mean of 0.15 eV (1.3%) and at most 0.5 eV, which passes the limit of 3% that was set beforehand. Radicals' aren't checked.", "On 16 measured polarisabilities (of hydrides, halides, three metallocenes and OsO4), ωB97M-V is off by a mean of 0.31 Å³ (3.6%), which passes the limit of 6% that was set beforehand, as do its trends. It had no case like this one, so this counts as unchecked."], "doubts": ["Some of these results are doubtful; see the notes after them."], "vertical_ionisation_energy_eV": {"ωB97M-V": 10.48, "PBE0-D3(BJ)": 10.01, "r²SCAN-D4": 9.73, "B2GP-PLYP-D3(BJ)": 10.5, "CCSD(T)": 10.43}, "Hartree–Fock_orbitals_[binding_eV,kinetic_eV,electrons]": [[10.8, 31.5, 2, "moved to the ionisation energy"], [11.4, 52.7, 4], [13.5, 29.0, 2], [14.0, 33.5, 2], [15.8, 27.1, 2], [16.4, 28.7, 2], [16.7, 46.6, 4], [17.4, 91.9, 2], [19.2, 85.0, 2], [22.0, 159.9, 2], [22.3, 292.7, 8], [23.4, 132.0, 2], [27.7, 36.5, 2], [32.9, 60.6, 2], [38.8, 74.6, 2], [106.8, 151.2, 6], [159.1, 79.2, 2], [306.7, 435.9, 6], [423.1, 601.8, 2], [559.8, 794.4, 2]], "BEB_cross_section_Å²": {"12 eV": 0.272, "15 eV": 1.22, "20 eV": 3.49, "30 eV": 7.25, "50 eV": 10.7, "70 eV": 11.8, "100 eV": 11.9, "200 eV": 10.1, "500 eV": 6.37, "1000 eV": 4.02}, "its_peak": {"eV": 86, "Å²": 12.0}, "BEB_rate_coefficient_for_Maxwellian_electrons_m³_per_s": {"kT = 2 eV": {"value": 1.8e-16, "with_the_methods'_highest_and_lowest_ionisation_energies": [1.8e-16, 2.4e-16]}, "kT = 3 eV": {"value": 1.7e-15, "with_the_methods'_highest_and_lowest_ionisation_energies": [1.7e-15, 2e-15]}, "kT = 5 eV": {"value": 1.3e-14, "with_the_methods'_highest_and_lowest_ionisation_energies": [1.2e-14, 1.4e-14]}, "kT = 10 eV": {"value": 7.2e-14, "with_the_methods'_highest_and_lowest_ionisation_energies": [7.2e-14, 7.5e-14]}}, "on_G₀W₀'s_levels": {"G₀W₀_levels_[binding_eV,kinetic_eV,electrons,make-up]": [[10.6, 33.2, 2, "63% C 2p"], [10.6, 58.6, 4, "56% N 2p, 39% O 2p"], [12.9, 31.3, 2, "51% C 2p, 46% H 1s"], [13.3, 37.3, 2, "76% C 2p"], [14.9, 34.7, 2, "64% C 2p, 27% H 1s"], [15.1, 55.8, 2, "42% C 2p, 32% O 2p"], [15.1, 68.4, 2, "35% O 2p, 31% C 2p"], [15.2, 120.7, 2, "31% N 2p, 25% Zn 3d"], [15.5, 32.7, 2, "57% C 2p, 23% H 1s"], [16.7, 99.0, 2, "58% O 2p, 20% O 2s"], [17.7, 293.5, 8, "96% Zn 3d"], [18.6, 152.8, 2, "45% Zn 3d, 28% N 2p"], [20.6, 50.8, 2, "36% C 2s, 32% H 1s"], [24.3, 36.3, 2, "61% C 2s, 30% H 1s"], [28.1, 62.1, 2, "46% N 2s, 27% C 2p"], [33.0, 75.8, 2, "56% O 2s"], [91.1, 150.5, 6, "100% Zn 3p", "DFT's"], [138.4, 78.8, 2, "99% Zn 3s", "DFT's"], [280.6, 435.4, 6, "99% C 1s", "DFT's"], [391.9, 601.3, 2, "100% N 1s", "DFT's"], [523.3, 793.7, 2, "100% O 1s", "DFT's"]], "BEB_cross_section_Å²": {"12 eV": 0.382, "15 eV": 1.45, "20 eV": 4.15, "30 eV": 8.29, "50 eV": 12.1, "70 eV": 13.2, "100 eV": 13.3, "200 eV": 11.3, "500 eV": 7.19, "1000 eV": 4.55}, "its_peak": {"eV": 86, "Å²": 13.4}, "BEB_rate_coefficient_for_Maxwellian_electrons_m³_per_s": {"kT = 2 eV": 2.3e-16, "kT = 3 eV": 2.1e-15, "kT = 5 eV": 1.5e-14, "kT = 10 eV": 8.3e-14}, "agreement": "Its first level, at 10.58 eV, is 1% above ωB97M-V's vertical ionisation energy. Its peak is 12% above that on Hartree–Fock's levels, and its rate at kT = 3 eV is 22% above theirs."}, "in_ωB97M-V": {"dipole_moment_D": 4.24, "mean_polarisability_Å³": 10.5}, "atoms_in_ωB97X-D3(BJ)_Å": "Zn 0.000 0.000 0.000; C 0.725 -2.678 0.922; C 0.579 -1.219 1.381; H -0.220 -3.083 0.550; H 1.053 -3.321 1.745; H 1.459 -2.779 0.119; H 1.531 -0.853 1.778; H -0.135 -1.155 2.208; O -1.279 2.637 -2.977; C -0.914 1.892 -2.144; N -0.544 1.137 -1.299", "notes_on_the_results": {"doubts": ["In CCSD(T), ZnEt(NCO)⁺ at the neutral's structure slid away from the electronic state that it started in."]}, "run_times": ["ωB97X-D3(BJ) relaxations of a neutral species, with its vibrations, and its single points in four functionals and with spin–orbit coupling, and its ions at that structure, its Hartree–Fock orbitals and its dipole in small fields, in PySCF (11 atoms): 550 s on 8 vCPUs (AMD EPYC).", "ωB97X-D3(BJ) single points of a neutral and its cation, with the neutral's Hartree–Fock orbitals and G0W0 levels, in PySCF (11 atoms): 222 s on 4 vCPUs (AMD EPYC)."]}